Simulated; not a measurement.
{"formula": "YScMg6", "space_group": "P4/mmm", "property": "orbital make-up of the electronic states", "method": {"name": "r²SCAN, with Löwdin's projections of the states", "program": "our DFT code", "known_error": "In our tests on 61 crystals, our DFT code and VASP agreed within 0.05 eV on a centre and 1 point on a share nine times in ten, but another choice of orbitals often changes a share by 10 to 60% of itself, and typically moves a centre by 0.1 eV, or by 0.3 for an early metal's d and 0.7 for a metal's p."}, "notes": ["Our DFT code projects the states on free atoms' orbitals, made orthogonal by Löwdin's method, and our own script averages over energy, so counts and shares are approximate.", "A shell's centre is the mean energy of the middle 80% of its filled states, over all its element's atoms, and its marks are the means around their 10% and 90% points. Its count includes its share of the bonds, so a formally empty shell has one too.", "Energies are from the Fermi level, and states are counted down to −17 eV. A shell may have gaps between its marks, so its centre is a mean and needn't be a level. Weight in a distant band can pull a mark far out, and the centre too.", "Densities of states are of both spins, and are converged to about 5%, except beside narrow peaks and in dips. Those at the Fermi level are averaged over about 0.1 eV, so beside a steep edge they take in its tail.", "The d shells of Y and Sc are wide enough to take in part of the neighbours' states, so their weight in the filled states and at the Fermi level can be too high."], "caution": "Some of these results are doubtful; see the notes after them.", "structure": {"cell": {"a": 5.086, "c": 7.259}, "sites": [["Y", "1a", 0, 0, 0], ["Sc", "1d", 0.5, 0.5, 0.5], ["Mg", "1b", 0, 0, 0.5], ["Mg", "1c", 0.5, 0.5, 0], ["Mg", "4i", 0, 0.5, 0.2608]], "relaxed_in": "r²SCAN", "starting_structure": "a calculated one from the Open Quantum Materials Database"}, "values": {"filled_shells": {"Y 4d": {"electrons_per_atom": 3.1, "centre_eV": -1.38, "lower_mark_eV": -3.2, "upper_mark_eV": -0.3}, "Sc 3d": {"electrons_per_atom": 2.3, "centre_eV": -1.17, "lower_mark_eV": -2.9, "upper_mark_eV": -0.2}}, "states_at_the_fermi_level_per_eV_per_atom": 0.49, "mean_states_per_eV_per_atom_in_ranges_from_the_fermi_level": {"−1.5 to 0 eV": 0.57, "−0.3 to 0 eV": 0.4, "0 to 0.3 eV": 0.6, "0 to 1.5 eV": 0.78}, "shares_at_the_fermi_level_percent": {"Sc 3d": 30, "Y 4d": 27, "the rest": 42}, "states_at_the_fermi_level_per_eV_per_atom_of_its_element": {"Y 4d": 1.07, "Sc 3d": 1.2}}, "ground_state": {"method": "r²SCAN", "program": "our DFT code", "energy_above_hull_meV_per_atom": 5, "magnetic_order": "none"}, "notes_on_the_results": {"notes": ["Within 1.5 eV of the Fermi level the density of states, per eV and atom and averaged over about 0.1 eV, is highest (1.39) at the upper end of that range. Within 1.5 eV of the Fermi level it is lowest (0.30) at +0.45 eV.", "The rest of the states lies in shells that aren't named, such as most elements' outer s, or in no orbital, as between the atoms. At the Fermi level it is so large that the named shells are a poor description. Most metals' empty p shells aren't projected on, so their neighbours' counts and shares take in part of that weight."]}, "run_times": {"this_property": ["Our DFT code, r²SCAN single point with density of states (8 atoms, 245 k-points, 1,521-point k-mesh for the density of states): 9 s on 16 vCPUs (AMD EPYC)."]}}